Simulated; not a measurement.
{"formula": "Y3AlO6", "space_group": "Cmc2_1", "property": "spontaneous polarisation and its reversal", "method": {"name": "r²SCAN, by the Berry phase along a path from a relaxed non-polar structure, at 0 K", "program": "The DFT code, with our own scripts for that structure, the path, the branch and the barrier", "known_error": "In our tests on 22 ferroelectric phases, the polarisation at 0 K was typically 28% from the one measured at finite temperature and usually too high, by half or more in all five with barriers under 5 meV per atom. At worst it was 6.6 times the measured one in SrBi₂Ta₂O₉ and 3.5 times in Sn₂P₂S₆, or 1.9 and 2.3 times other published values, which we took up only after seeing those misses. No measurement tests the barrier or the field."}, "notes": ["The polarisation by this route is the change from the reference, a non-polar structure halfway to the reversed crystal, on the one branch that the Berry phase follows over 7 points of a path from there to the crystal, which are interpolated and not relaxed. It is the charge that this route carries, and one that moves other atoms, or turns whole molecules, can give another size or the opposite sign.", "The reference was relaxed with its symmetry held, and is given with its own axes, origin and order of sites.", "The ideal field comes from the path's steepest slope of the energy against the polarisation, with the whole crystal turning over at once. Real crystals switch at far lower fields, by moving the walls between domains, if they don't break down first.", "The remaining notes are on the crystal's structure and ground state.", "The gap in r²SCAN is typically 20 to 30% too narrow, by our tests."], "caution": "Some of these results are doubtful; see the notes after them.", "structure": {"cell": {"a": 8.818, "b": 11.051, "c": 5.354}, "sites": [["Y", "4a", 0, 0.1032, 0], ["Y", "8b", 0.1927, 0.394, 0.0447], ["Al", "4a", 0, 0.3056, 0.5815], ["O", "4a", 0, 0.2864, 0.254], ["O", "4a", 0, 0.4548, 0.7069], ["O", "8b", 0.1531, 0.238, 0.7454], ["O", "8b", 0.1605, 0.0158, 0.2738]], "relaxed_in": "r²SCAN", "starting_structure": "a calculated one from the Materials Project"}, "values": {"spontaneous_polarisation_μC_per_cm2": null, "switching_barrier_upper_bound_meV_per_atom": 277, "polar_well_depth_upper_bound_meV_per_atom": 258, "ideal_switching_field_upper_bound_MV_per_cm": 327, "polarisation_by_this_route_μC_per_cm2": 34.5, "its_components_along_the_axes_μC_per_cm2": {"c": 34.5}, "quanta_between_branches_μC_per_cm2": {"c": 32.9}, "shifts_along_the_polarisation_Å": {"Y1": 0.0, "Y2": 0.24, "Al": 0.44, "O1": -0.23, "O2": -0.23, "O3": 0.1, "O4": 0.13}, "reference_band_gap_eV": 3.68, "reference_energy_above_the_crystal_meV_per_atom": 258, "reference_structure": {"space_group": "C2/c", "cell": {"a": 9.188, "b": 10.698, "c": 5.473, "beta": 94.2}, "sites": [["Y", "4e", 0, 0.6129, 0.25], ["Y", "8f", 0.2366, 0.1233, 0.708], ["Al", "4e", 0, 0.1274, 0.25], ["O", "4a", 0, 0, 0], ["O", "4c", 0.25, 0.25, 0], ["O", "8f", 0.092, 0.2381, 0.4522], ["O", "8f", 0.145, 0.4984, 0.5287]]}}, "ground_state": {"method": "r²SCAN", "program": "dft", "energy_above_hull_meV_per_atom": 15, "magnetic_order": "none"}, "notes_on_the_results": {"notes": ["The polarisation is given as this route's and not as the crystal's, since the route carries so little charge for its barrier that a field is unlikely to drive it.", "The shifts of the crystal's sites run from the reference to the crystal, and are measured from the mean of the O atoms. The largest shift in any direction is 0.94 Å, of Al.", "The path has a hump, 63% of the way from the crystal to the reference. It may be far smaller or absent on a better path, and another route could be easier. Without the hump, the barrier would be the reference's own height.", "The path has a gap at every point that was calculated.", "Another reference, in space group P2_1/m, lies 312 meV per atom above the crystal. Its unrelaxed path's barrier is 312 meV per atom. It gives the same polarisation.", "Of four possible references that were found, DFT was given only the two that a learned potential, PET-OMat, chose after relaxing each itself. No value here is the potential's.", "The remaining notes are on the crystal's structure and ground state.", "Learned potentials relaxed some other structures of this formula and put them higher, and DFT didn't calculate them, so one may still be lower."]}, "run_times": {"this_property": ["The learned potential PET-OMat, screening of polarisation-switching paths (20 atoms, 4 paths): 18 s on 4 vCPUs (Intel Xeon).", "r²SCAN relaxation, 3 runs (20 atoms, 40 k-points): from 6 s (2 steps) to 62 s (14 steps) on 16 vCPUs, summing to 1.8 min.", "r²SCAN single point, 2 runs (20 atoms): 9 s (144 k-points) and 14 s (168 k-points) on 16 vCPUs.", "r²SCAN single point with band energies, 2 runs (20 atoms): 9 s (48 k-points, bands at 101 k-points) and 16 s (40 k-points, bands at 91 k-points) on 16 vCPUs (AMD EPYC).", "r²SCAN single point with band energies, 2 runs (20 atoms): 8 s (48 k-points, bands at 5 k-points) and 9 s (40 k-points, bands at 19 k-points) on 4 vCPUs (AMD EPYC).", "r²SCAN single point with Berry-phase polarisation, 8 runs (20 atoms): from 32 s (80 k-points) to 51 s (150 k-points) on 4 vCPUs (AMD EPYC), summing to 5.4 min.", "r²SCAN single point with Berry-phase polarisation, 6 runs (20 atoms, 150 k-points): 23 to 81 s each on 16 vCPUs, summing to 5.2 min.", "Together these used 2.5 vCPU-hours."]}}